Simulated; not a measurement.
{"formula": "Li3TiV3O8", "space_group": "C2/m", "property": "band gap", "method": {"name": "HSE06, without phonons or spin–orbit coupling", "program": "dft", "known_error": "In our tests on seven magnetic oxides of Ti or V, HSE06's gap was 0.9 to 2.2 eV wider than the measured one."}, "notes": ["The least direct gap is taken within one spin.", "HSE06 can hold up moments and open a false gap in a compound that is really a metal, as many with one d electron or a mixed valence are.", "Coordinates of k are in the reciprocal axes of the conventional cell.", "The remaining notes are on the crystal's structure and ground state.", "r²SCAN+U can choose the wrong magnetic order, or give one to a crystal that really has none.", "With a U, an order of the d orbitals can distort a crystal far more than it really does."], "caution": "The crystal's structure or ground state is in some doubt; see the notes after the results.", "structure": {"cell": {"a": 10.249, "b": 5.852, "c": 5.905, "beta": 124.61}, "sites": [["Li", "2a", 0, 0, 0], ["Li", "4e", 0.25, 0.25, 0], ["Ti", "2c", 0, 0, 0.5], ["V", "2d", 0, 0.5, 0.5], ["V", "4f", 0.25, 0.25, 0.5], ["O", "4i", 0.2333, 0, 0.7171], ["O", "4i", 0.2529, 0, 0.2696], ["O", "8j", 0.0052, 0.2434, 0.2807]], "relaxed_in": "r²SCAN+U (U = 1.4 eV on Ti and 1 eV on V)", "starting_structure": "a calculated one from the Materials Project"}, "values": {"band_gap_eV": 2.25, "gap_type": "between opposite spins", "valence_top_at": "zone-boundary point k = (1, 0, 0)", "conduction_bottom_at": "Γ", "least_direct_gap_eV": 2.77, "least_direct_gap_at": "zone-boundary point k = (1, 0, 0)", "sizes_of_the_largest_moments_within_atomic_spheres_μB": {"V": 1.51}}, "ground_state": {"method": "r²SCAN+U", "program": "dft", "energy_above_hull_meV_per_atom": 37, "band_gap_eV": 0.93, "magnetic_order": "ferrimagnetic", "kind_of_order_is_decided_in_this_method": false}, "notes_on_the_results": {"notes": ["The valence top is in the majority spin, and the conduction bottom in the other.", "The remaining notes are on the crystal's structure and ground state.", "The crystal's structure is within 0.1 Å of space group R-3m.", "The crystal's relaxation began in space group R-3m with 15 atoms in the primitive cell, and didn't keep that symmetry.", "The magnetic order is undecided, since the lowest states are too close to rank with confidence.", "The gap depends on the order: in r²SCAN+U and on the same k-points, another state, with opposed spins and no net moment, has a gap that is 0.07 eV wider.", "Against the structure on which the magnetic orders were first compared, the lowest one's relaxation shifts atoms by up to 0.04 Å."]}, "run_times": {"this_property": ["HSE06 single point with band energies (15 atoms, 48 k-points, bands at 5 k-points, spin-polarised): 74 s on 16 vCPUs (Intel Xeon)."]}}